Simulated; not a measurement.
{"formula": "Hg2Zn2O2(SeO4)2·H2O", "space_group": "Pbcm", "property": "Bader charges", "method": {"name": "r²SCAN, with Bader's analysis of the density", "program": "our DFT code", "known_error": "In our tests on over 100 crystals, our DFT code's and VASP's mean charges of an element differed by 0.01 e in the median, and by about 0.3 e at most, in perchlorates, where our DFT code's match a calculation with all the electrons."}, "notes": ["Sites are numbered by element in the order of the structure's list, and are given only where an element's atoms differ by 0.05 e or more.", "A Bader charge is not an oxidation state: in a salt it's usually smaller, and in an alloy it also counts how the atoms share the space.", "Our own script averages the atoms' charges, and gives any maximum of the density on a bond between two like atoms of a non-metal or metalloid to those atoms.", "The values leave out spin–orbit coupling.", "The remaining notes are on the crystal's structure and ground state.", "The gap of an oxide of Zn, Cd, In or tetravalent Sn in r²SCAN is often half the real one."], "structure": {"cell": {"a": 6.205, "b": 11.44, "c": 13.397}, "sites": [["Hg", "4d", 0.0284, 0.1731, 0.25], ["Hg", "4d", 0.2931, 0.9225, 0.25], ["Zn", "8e", 0.4746, 0.6707, 0.1311], ["H", "8e", 0.2092, 0.6923, 0.5287], ["Se", "8e", 0.2278, 0.0875, 0.5756], ["O", "4c", 0.6892, 0.25, 0], ["O", "4d", 0.2782, 0.7381, 0.25], ["O", "4d", 0.3342, 0.1035, 0.25], ["O", "8e", 0.0151, 0.6354, 0.5999], ["O", "8e", 0.2423, 0.5478, 0.1177], ["O", "8e", 0.2847, 0.0945, 0.0442], ["O", "8e", 0.4004, 0.1656, 0.6414]], "relaxed_in": "r²SCAN", "starting_structure": "a measured one from the Crystallography Open Database"}, "values": {"mean_charges_e": {"Hg": 1.09, "Zn": 1.44, "H": 0.65, "Se": 2.99, "O": -1.12}, "charges_of_unlike_sites_e": {"O1": -1.25, "O2": -1.01, "O3": -1.01, "O4": -1.12, "O5": -1.14, "O6": -1.13, "O7": -1.14}, "mean_basin_volumes_Å3": {"Hg": 21.2, "Zn": 8.9, "H": 1.5, "Se": 8.3, "O": 14.3}}, "ground_state": {"method": "r²SCAN", "program": "our DFT code", "energy_above_hull_meV_per_atom": 0, "magnetic_order": "none"}, "run_times": {"this_property": ["Our DFT code, r²SCAN single point with Bader charges (76 atoms, 54 k-points): 62 s on 16 vCPUs (Intel Xeon)."]}}